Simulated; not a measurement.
{"formula": "RbZr2(AsO4)3", "space_group": "R-3c", "property": "refractive index and optical absorption", "method": {"name": "r²SCAN by independent particles, moved to HSE06's gap, without excitons, local fields, phonons or spin–orbit coupling", "program": "dft", "known_error": "In our tests on 54 crystals with direct gaps over 1.2 eV, it missed the refractive index measured below the gap by 3% on average, while Abbe numbers were about a quarter too high, and absorption near the edge was often only half the measured."}, "notes": ["The onsets share the error of HSE06's gap. In our tests on 19 crystals other than halides to which it gave over 6 eV, HSE06 missed the measured gap, mostly an edge of absorption, by 0.65 eV on average, and was usually too narrow.", "The remaining notes are on the crystal's structure and ground state.", "The gap in r²SCAN is typically 20 to 30% too narrow, by our tests."], "structure": {"cell": {"a": 9.046, "c": 25.158}, "sites": [["Rb", "6b", 0, 0, 0], ["Zr", "12c", 0, 0, 0.1491], ["As", "18e", 0.281, 0, 0.25], ["O", "36f", 0.03, 0.195, 0.9014], ["O", "36f", 0.0576, 0.2091, 0.197]], "relaxed_in": "r²SCAN", "starting_structure": "a calculated one from the Materials Project"}, "values": {"refractive_index_at_long_wavelengths": 1.69, "electronic_permittivity": 2.87, "refractive_index_at_589_nm": 1.72, "refractive_index_at_589_nm_by_polarisation": {"across c": 1.71, "along c": 1.73}, "birefringence_at_long_wavelengths": 0.025, "birefringence_at_589_nm": 0.026, "abbe_number": 45, "onset_of_direct_absorption_at_1_per_μm_eV": 6.62, "onset_above_band_gap_eV": 0.15, "onset_of_direct_absorption_at_10_per_μm_eV": 6.76, "direct_absorption_at_589_nm_per_μm": 0, "efficiency_of_an_ideal_solar_cell_0.5_μm_thick_by_direct_absorption_percent": 0.0}, "ground_state": {"method": "r²SCAN", "program": "dft", "energy_above_hull_meV_per_atom": 0, "magnetic_order": "none"}, "notes_on_the_results": {"notes": ["Every transition is moved up by 1.22 eV, which makes the least direct gap 6.47 eV, as in HSE06. That is also its band gap.", "The transition across r²SCAN's least direct gap, at Γ, is forbidden or nearly so: its Kane energy 2|p|²/m is under 0.01 eV. The first transition at that point whose mean Kane energy is 1 eV or more lies 0.50 eV higher.", "The polarisations' onsets lie close together: their spread, from where one reaches 1 per μm to where all do, is 0.02 eV.", "Up to 13 eV, the mean ε₂, smoothed by 0.1 eV, has peaks of 5.1 at 7.9 eV and 3.3 at 11.2 eV."]}, "run_times": {"this_property": ["HSE06 single point with band energies (36 atoms, 2×2×2 k-mesh, bands at 1 k-point): 23 s on 16 vCPUs (AMD EPYC).", "r²SCAN single point with independent-particle optics (36 atoms, 3×3×3 k-mesh, 290 bands, k·p interpolation between the k-points): 1.8 min on 4 vCPUs (AMD EPYC).", "r²SCAN single point with independent-particle optics (36 atoms, 3×3×3 k-mesh, 1 k-point for the optics, 94 empty bands): 41 s on 4 vCPUs (AMD EPYC).", "Together these used 16 vCPU-minutes."]}}